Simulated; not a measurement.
{"series": "on α-cristobalite SiO₂(101) with 4.9 single silanols per nm²: first M(NMe₂)₄ binds at O–H and loses NMe₂ as HNMe₂; then H₂O replaces the grafted group's NMe₂ with OH, releasing HNMe₂; and in this step H₂O replaces the grafted group's NMe₂ with OH, releasing HNMe₂", "what_changes": "the central atom M", "about": "These values are gathered from the members' own records, and the series may have further members that aren't given here. A pair of members is compared in the methods that have both. The methods disagree on it if two put it in opposite orders, each by more than any stated margin, and it's otherwise too close to tell if one is within that margin. Signs are counted likewise. A percentage is null where the mean size is within the margin. Agreement between methods doesn't show that they're right.", "quantities": [{"quantity": "the barrier from the lowest earlier minimum on the surface to the saddle, in eV", "methods_and_checks": [{"for": ["Sn"], "about": "Plane-wave PAW DFT on slabs in VASP 6.6.1, with no zero-point terms. A learned potential proposed the structures, r²SCAN+rVV10 converged them, and any other method is a single point on those. This sort of step missed our check against measurements. Against 4 measured apparent activation energies, of silanes with silica's OH and of water with Al–CH₃, with zero-point terms added, r²SCAN+rVV10 was off by 0.27 eV on average (31% of their mean size), and too low in 2. On the same structures the error was 0.26 eV (30%) in HSE06-D3(BJ), 0.28 eV (33%) in rev-vdW-DF2, 0.48 eV (56%) in RPBE. Of 5 differences over 0.3 eV between those cases, r²SCAN+rVV10 had the right sign in 3, and was off by 0.45 eV (55%) on average. One reference was measured in supercritical CO₂, and one is our slope through two measured rates. No barrier of a metal precursor, or on a nitride, was checked. As a rough test of energies, one molecule's ligand exchanges in r²SCAN+rVV10 released this share of a whole cycle's measured heat, which includes the film's condensation: 72% for Al₂O₃. These checks, and any counts of repeated searches, are from calculations in our DFT code, another code. On our DFT code's structures for 81 cases, VASP's barriers and energies differed from that code's by a mean 0.016 eV in r²SCAN+rVV10 (1.4% of their mean size), by 0.009 eV or less in HSE06-D3(BJ) and RPBE (under 1%), and by 0.031 eV in rev-vdW-DF2 (3%). In the 38 quickest of 64 cases that were repeated whole, r²SCAN+rVV10's values differed by a median 0.013 eV (1%). But three of those searches ended with another path or site, and had values up to fourfold, or 1.5 eV, apart. RPBE has no dispersion term, so can put a state that dispersion binds, as it does a large adsorbed molecule, far too high. The methods' agreement is therefore also counted without it. A value “on a cluster” is a hybrid's on the slab, corrected to the named method on a cluster that is cut from it, and so isn't independent of that hybrid's."}, {"for": ["Zr"], "about": "Plane-wave PAW DFT on slabs in VASP 6.6.1, with no zero-point terms. A learned potential proposed the structures, r²SCAN+rVV10 converged them, and any other method is a single point on those. This sort of step missed our check against measurements. Against 4 measured apparent activation energies, of silanes with silica's OH and of water with Al–CH₃, with zero-point terms added, r²SCAN+rVV10 was off by 0.27 eV on average (31% of their mean size), and too low in 2. On the same structures the error was 0.26 eV (30%) in HSE06-D3(BJ), 0.28 eV (33%) in rev-vdW-DF2, 0.48 eV (56%) in RPBE. Of 5 differences over 0.3 eV between those cases, r²SCAN+rVV10 had the right sign in 3, and was off by 0.45 eV (55%) on average. One reference was measured in supercritical CO₂, and one is our slope through two measured rates. No barrier of a metal precursor, or on a nitride, was checked. As a rough test of energies, one molecule's ligand exchanges in r²SCAN+rVV10 released this share of a whole cycle's measured heat, which includes the film's condensation: 72% for Al₂O₃. These checks, and any counts of repeated searches, are from calculations in our DFT code, another code. On our DFT code's structures for 81 cases, VASP's barriers and energies differed from that code's by a mean 0.016 eV in r²SCAN+rVV10 (1.4% of their mean size), by 0.009 eV or less in HSE06-D3(BJ) and RPBE (under 1%), and by 0.031 eV in rev-vdW-DF2 (3%). In the 38 quickest of 64 cases that were repeated whole, r²SCAN+rVV10's values differed by a median 0.013 eV (1%). But three of those searches ended with another path or site, and had values up to fourfold, or 1.5 eV, apart. RPBE has no dispersion term, so can put a state that dispersion binds, as it does a large adsorbed molecule, far too high. The methods' agreement is therefore also counted without it."}], "members": [{"member": "Sn", "r²SCAN+rVV10": 0.26, "CCSD(T) on a cluster": 0.45, "HSE06-D3(BJ)": 0.44, "rev-vdW-DF2": 0.37, "RPBE": 0.65, "ωB97M-V on a cluster": 0.44}, {"member": "Zr", "note": "Its own record lists a doubt.", "r²SCAN+rVV10": 0.4, "HSE06-D3(BJ)": 0.41, "rev-vdW-DF2": 0.42, "RPBE": 0.4}], "agreement": {"margin": 0.03, "all methods but CCSD(T) on a cluster and RPBE and ωB97M-V on a cluster": {"on_each_member's_sign": {"agree": 2, "disagree": 0}, "on_each_pair's_order": {"agree": 0, "disagree": 0, "too_close_to_tell": 1}}, "all methods": {"on_each_member's_sign": {"agree": 2, "disagree": 0}, "on_each_pair's_order": {"agree": 0, "disagree": 1}}, "HSE06-D3(BJ) against r²SCAN+rVV10": {"on_each_member's_sign": {"agree": 2, "disagree": 0}, "on_each_pair's_order": {"agree": 0, "disagree": 0, "too_close_to_tell": 1}, "mean_difference": 0.095, "mean_absolute_difference_as_percent_of_the_mean_size": 28.8, "mean_absolute_difference_in_changes_between_members_as_percent_of_their_mean_size": 121.4}, "rev-vdW-DF2 against r²SCAN+rVV10": {"on_each_member's_sign": {"agree": 2, "disagree": 0}, "on_each_pair's_order": {"agree": 1, "disagree": 0}, "mean_difference": 0.065, "mean_absolute_difference_as_percent_of_the_mean_size": 19.7, "mean_absolute_difference_in_changes_between_members_as_percent_of_their_mean_size": 64.3}, "RPBE against r²SCAN+rVV10": {"on_each_member's_sign": {"agree": 2, "disagree": 0}, "on_each_pair's_order": {"agree": 0, "disagree": 1}, "mean_difference": 0.195, "mean_absolute_difference_as_percent_of_the_mean_size": 59.1, "mean_absolute_difference_in_changes_between_members_as_percent_of_their_mean_size": 278.6}}}, {"quantity": "the largest rise on the whole way from the reactants to the products, any desorption included, in eV", "methods_and_checks": [{"for": ["Sn"], "about": "Plane-wave PAW DFT on slabs in VASP 6.6.1, with no zero-point terms. A learned potential proposed the structures, r²SCAN+rVV10 converged them, and any other method is a single point on those. This sort of step missed our check against measurements. Against 4 measured apparent activation energies, of silanes with silica's OH and of water with Al–CH₃, with zero-point terms added, r²SCAN+rVV10 was off by 0.27 eV on average (31% of their mean size), and too low in 2. On the same structures the error was 0.26 eV (30%) in HSE06-D3(BJ), 0.28 eV (33%) in rev-vdW-DF2, 0.48 eV (56%) in RPBE. Of 5 differences over 0.3 eV between those cases, r²SCAN+rVV10 had the right sign in 3, and was off by 0.45 eV (55%) on average. One reference was measured in supercritical CO₂, and one is our slope through two measured rates. No barrier of a metal precursor, or on a nitride, was checked. As a rough test of energies, one molecule's ligand exchanges in r²SCAN+rVV10 released this share of a whole cycle's measured heat, which includes the film's condensation: 72% for Al₂O₃. These checks, and any counts of repeated searches, are from calculations in our DFT code, another code. On our DFT code's structures for 81 cases, VASP's barriers and energies differed from that code's by a mean 0.016 eV in r²SCAN+rVV10 (1.4% of their mean size), by 0.009 eV or less in HSE06-D3(BJ) and RPBE (under 1%), and by 0.031 eV in rev-vdW-DF2 (3%). In the 38 quickest of 64 cases that were repeated whole, r²SCAN+rVV10's values differed by a median 0.013 eV (1%). But three of those searches ended with another path or site, and had values up to fourfold, or 1.5 eV, apart. RPBE has no dispersion term, so can put a state that dispersion binds, as it does a large adsorbed molecule, far too high. The methods' agreement is therefore also counted without it. A value “on a cluster” is a hybrid's on the slab, corrected to the named method on a cluster that is cut from it, and so isn't independent of that hybrid's."}, {"for": ["Zr"], "about": "Plane-wave PAW DFT on slabs in VASP 6.6.1, with no zero-point terms. A learned potential proposed the structures, r²SCAN+rVV10 converged them, and any other method is a single point on those. This sort of step missed our check against measurements. Against 4 measured apparent activation energies, of silanes with silica's OH and of water with Al–CH₃, with zero-point terms added, r²SCAN+rVV10 was off by 0.27 eV on average (31% of their mean size), and too low in 2. On the same structures the error was 0.26 eV (30%) in HSE06-D3(BJ), 0.28 eV (33%) in rev-vdW-DF2, 0.48 eV (56%) in RPBE. Of 5 differences over 0.3 eV between those cases, r²SCAN+rVV10 had the right sign in 3, and was off by 0.45 eV (55%) on average. One reference was measured in supercritical CO₂, and one is our slope through two measured rates. No barrier of a metal precursor, or on a nitride, was checked. As a rough test of energies, one molecule's ligand exchanges in r²SCAN+rVV10 released this share of a whole cycle's measured heat, which includes the film's condensation: 72% for Al₂O₃. These checks, and any counts of repeated searches, are from calculations in our DFT code, another code. On our DFT code's structures for 81 cases, VASP's barriers and energies differed from that code's by a mean 0.016 eV in r²SCAN+rVV10 (1.4% of their mean size), by 0.009 eV or less in HSE06-D3(BJ) and RPBE (under 1%), and by 0.031 eV in rev-vdW-DF2 (3%). In the 38 quickest of 64 cases that were repeated whole, r²SCAN+rVV10's values differed by a median 0.013 eV (1%). But three of those searches ended with another path or site, and had values up to fourfold, or 1.5 eV, apart. RPBE has no dispersion term, so can put a state that dispersion binds, as it does a large adsorbed molecule, far too high. The methods' agreement is therefore also counted without it."}], "members": [{"member": "Sn", "r²SCAN+rVV10": 1.28, "CCSD(T) on a cluster": 1.21, "HSE06-D3(BJ)": 1.13, "rev-vdW-DF2": 1.12, "RPBE": 0.65, "ωB97M-V on a cluster": 1.21}, {"member": "Zr", "note": "Its own record lists a doubt.", "r²SCAN+rVV10": 0.96, "HSE06-D3(BJ)": 0.85, "rev-vdW-DF2": 0.87, "RPBE": 0.4}], "agreement": {"margin": 0.03, "all methods but CCSD(T) on a cluster and RPBE and ωB97M-V on a cluster": {"on_each_member's_sign": {"agree": 2, "disagree": 0}, "on_each_pair's_order": {"agree": 1, "disagree": 0}}, "all methods": {"on_each_member's_sign": {"agree": 2, "disagree": 0}, "on_each_pair's_order": {"agree": 1, "disagree": 0}}, "HSE06-D3(BJ) against r²SCAN+rVV10": {"on_each_member's_sign": {"agree": 2, "disagree": 0}, "on_each_pair's_order": {"agree": 1, "disagree": 0}, "mean_difference": -0.13, "mean_absolute_difference_as_percent_of_the_mean_size": 11.6, "mean_absolute_difference_in_changes_between_members_as_percent_of_their_mean_size": 12.5}, "rev-vdW-DF2 against r²SCAN+rVV10": {"on_each_member's_sign": {"agree": 2, "disagree": 0}, "on_each_pair's_order": {"agree": 1, "disagree": 0}, "mean_difference": -0.125, "mean_absolute_difference_as_percent_of_the_mean_size": 11.2, "mean_absolute_difference_in_changes_between_members_as_percent_of_their_mean_size": 21.9}, "RPBE against r²SCAN+rVV10": {"on_each_member's_sign": {"agree": 2, "disagree": 0}, "on_each_pair's_order": {"agree": 1, "disagree": 0}, "mean_difference": -0.595, "mean_absolute_difference_as_percent_of_the_mean_size": 53.1, "mean_absolute_difference_in_changes_between_members_as_percent_of_their_mean_size": 21.9}}}, {"quantity": "the saddle's energy from the gas, in eV", "methods_and_checks": [{"for": ["Sn"], "about": "Plane-wave PAW DFT on slabs in VASP 6.6.1, with no zero-point terms. A learned potential proposed the structures, r²SCAN+rVV10 converged them, and any other method is a single point on those. This sort of step missed our check against measurements. Against 4 measured apparent activation energies, of silanes with silica's OH and of water with Al–CH₃, with zero-point terms added, r²SCAN+rVV10 was off by 0.27 eV on average (31% of their mean size), and too low in 2. On the same structures the error was 0.26 eV (30%) in HSE06-D3(BJ), 0.28 eV (33%) in rev-vdW-DF2, 0.48 eV (56%) in RPBE. Of 5 differences over 0.3 eV between those cases, r²SCAN+rVV10 had the right sign in 3, and was off by 0.45 eV (55%) on average. One reference was measured in supercritical CO₂, and one is our slope through two measured rates. No barrier of a metal precursor, or on a nitride, was checked. As a rough test of energies, one molecule's ligand exchanges in r²SCAN+rVV10 released this share of a whole cycle's measured heat, which includes the film's condensation: 72% for Al₂O₃. These checks, and any counts of repeated searches, are from calculations in our DFT code, another code. On our DFT code's structures for 81 cases, VASP's barriers and energies differed from that code's by a mean 0.016 eV in r²SCAN+rVV10 (1.4% of their mean size), by 0.009 eV or less in HSE06-D3(BJ) and RPBE (under 1%), and by 0.031 eV in rev-vdW-DF2 (3%). In the 38 quickest of 64 cases that were repeated whole, r²SCAN+rVV10's values differed by a median 0.013 eV (1%). But three of those searches ended with another path or site, and had values up to fourfold, or 1.5 eV, apart. RPBE has no dispersion term, so can put a state that dispersion binds, as it does a large adsorbed molecule, far too high. The methods' agreement is therefore also counted without it. A value “on a cluster” is a hybrid's on the slab, corrected to the named method on a cluster that is cut from it, and so isn't independent of that hybrid's."}, {"for": ["Zr"], "about": "Plane-wave PAW DFT on slabs in VASP 6.6.1, with no zero-point terms. A learned potential proposed the structures, r²SCAN+rVV10 converged them, and any other method is a single point on those. This sort of step missed our check against measurements. Against 4 measured apparent activation energies, of silanes with silica's OH and of water with Al–CH₃, with zero-point terms added, r²SCAN+rVV10 was off by 0.27 eV on average (31% of their mean size), and too low in 2. On the same structures the error was 0.26 eV (30%) in HSE06-D3(BJ), 0.28 eV (33%) in rev-vdW-DF2, 0.48 eV (56%) in RPBE. Of 5 differences over 0.3 eV between those cases, r²SCAN+rVV10 had the right sign in 3, and was off by 0.45 eV (55%) on average. One reference was measured in supercritical CO₂, and one is our slope through two measured rates. No barrier of a metal precursor, or on a nitride, was checked. As a rough test of energies, one molecule's ligand exchanges in r²SCAN+rVV10 released this share of a whole cycle's measured heat, which includes the film's condensation: 72% for Al₂O₃. These checks, and any counts of repeated searches, are from calculations in our DFT code, another code. On our DFT code's structures for 81 cases, VASP's barriers and energies differed from that code's by a mean 0.016 eV in r²SCAN+rVV10 (1.4% of their mean size), by 0.009 eV or less in HSE06-D3(BJ) and RPBE (under 1%), and by 0.031 eV in rev-vdW-DF2 (3%). In the 38 quickest of 64 cases that were repeated whole, r²SCAN+rVV10's values differed by a median 0.013 eV (1%). But three of those searches ended with another path or site, and had values up to fourfold, or 1.5 eV, apart. RPBE has no dispersion term, so can put a state that dispersion binds, as it does a large adsorbed molecule, far too high. The methods' agreement is therefore also counted without it."}], "members": [{"member": "Sn", "r²SCAN+rVV10": -0.56, "CCSD(T) on a cluster": -0.29, "HSE06-D3(BJ)": -0.35, "rev-vdW-DF2": -0.42, "RPBE": 0.21, "ωB97M-V on a cluster": -0.34}, {"member": "Zr", "note": "Its own record lists a doubt.", "r²SCAN+rVV10": -0.45, "HSE06-D3(BJ)": -0.29, "rev-vdW-DF2": -0.36, "RPBE": 0.15}], "agreement": {"margin": 0.03, "all methods but CCSD(T) on a cluster and RPBE and ωB97M-V on a cluster": {"on_each_member's_sign": {"agree": 2, "disagree": 0}, "on_each_pair's_order": {"agree": 1, "disagree": 0}}, "all methods": {"on_each_member's_sign": {"agree": 0, "disagree": 2}, "on_each_pair's_order": {"agree": 0, "disagree": 1}}, "HSE06-D3(BJ) against r²SCAN+rVV10": {"on_each_member's_sign": {"agree": 2, "disagree": 0}, "on_each_pair's_order": {"agree": 1, "disagree": 0}, "mean_difference": 0.185, "mean_absolute_difference_as_percent_of_the_mean_size": 36.6, "mean_absolute_difference_in_changes_between_members_as_percent_of_their_mean_size": 45.5}, "rev-vdW-DF2 against r²SCAN+rVV10": {"on_each_member's_sign": {"agree": 2, "disagree": 0}, "on_each_pair's_order": {"agree": 1, "disagree": 0}, "mean_difference": 0.115, "mean_absolute_difference_as_percent_of_the_mean_size": 22.8, "mean_absolute_difference_in_changes_between_members_as_percent_of_their_mean_size": 45.5}, "RPBE against r²SCAN+rVV10": {"on_each_member's_sign": {"agree": 0, "disagree": 2}, "on_each_pair's_order": {"agree": 0, "disagree": 1}, "mean_difference": 0.685, "mean_absolute_difference_as_percent_of_the_mean_size": 135.6, "mean_absolute_difference_in_changes_between_members_as_percent_of_their_mean_size": 154.5}}}, {"quantity": "the adsorption energy, in eV", "methods_and_checks": [{"for": ["Sn"], "about": "Plane-wave PAW DFT on slabs in VASP 6.6.1, with no zero-point terms. A learned potential proposed the structures, r²SCAN+rVV10 converged them, and any other method is a single point on those. This sort of step missed our check against measurements. Against 4 measured apparent activation energies, of silanes with silica's OH and of water with Al–CH₃, with zero-point terms added, r²SCAN+rVV10 was off by 0.27 eV on average (31% of their mean size), and too low in 2. On the same structures the error was 0.26 eV (30%) in HSE06-D3(BJ), 0.28 eV (33%) in rev-vdW-DF2, 0.48 eV (56%) in RPBE. Of 5 differences over 0.3 eV between those cases, r²SCAN+rVV10 had the right sign in 3, and was off by 0.45 eV (55%) on average. One reference was measured in supercritical CO₂, and one is our slope through two measured rates. No barrier of a metal precursor, or on a nitride, was checked. As a rough test of energies, one molecule's ligand exchanges in r²SCAN+rVV10 released this share of a whole cycle's measured heat, which includes the film's condensation: 72% for Al₂O₃. These checks, and any counts of repeated searches, are from calculations in our DFT code, another code. On our DFT code's structures for 81 cases, VASP's barriers and energies differed from that code's by a mean 0.016 eV in r²SCAN+rVV10 (1.4% of their mean size), by 0.009 eV or less in HSE06-D3(BJ) and RPBE (under 1%), and by 0.031 eV in rev-vdW-DF2 (3%). In the 38 quickest of 64 cases that were repeated whole, r²SCAN+rVV10's values differed by a median 0.013 eV (1%). But three of those searches ended with another path or site, and had values up to fourfold, or 1.5 eV, apart. RPBE has no dispersion term, so can put a state that dispersion binds, as it does a large adsorbed molecule, far too high. The methods' agreement is therefore also counted without it. A value “on a cluster” is a hybrid's on the slab, corrected to the named method on a cluster that is cut from it, and so isn't independent of that hybrid's."}, {"for": ["Zr"], "about": "Plane-wave PAW DFT on slabs in VASP 6.6.1, with no zero-point terms. A learned potential proposed the structures, r²SCAN+rVV10 converged them, and any other method is a single point on those. This sort of step missed our check against measurements. Against 4 measured apparent activation energies, of silanes with silica's OH and of water with Al–CH₃, with zero-point terms added, r²SCAN+rVV10 was off by 0.27 eV on average (31% of their mean size), and too low in 2. On the same structures the error was 0.26 eV (30%) in HSE06-D3(BJ), 0.28 eV (33%) in rev-vdW-DF2, 0.48 eV (56%) in RPBE. Of 5 differences over 0.3 eV between those cases, r²SCAN+rVV10 had the right sign in 3, and was off by 0.45 eV (55%) on average. One reference was measured in supercritical CO₂, and one is our slope through two measured rates. No barrier of a metal precursor, or on a nitride, was checked. As a rough test of energies, one molecule's ligand exchanges in r²SCAN+rVV10 released this share of a whole cycle's measured heat, which includes the film's condensation: 72% for Al₂O₃. These checks, and any counts of repeated searches, are from calculations in our DFT code, another code. On our DFT code's structures for 81 cases, VASP's barriers and energies differed from that code's by a mean 0.016 eV in r²SCAN+rVV10 (1.4% of their mean size), by 0.009 eV or less in HSE06-D3(BJ) and RPBE (under 1%), and by 0.031 eV in rev-vdW-DF2 (3%). In the 38 quickest of 64 cases that were repeated whole, r²SCAN+rVV10's values differed by a median 0.013 eV (1%). But three of those searches ended with another path or site, and had values up to fourfold, or 1.5 eV, apart. RPBE has no dispersion term, so can put a state that dispersion binds, as it does a large adsorbed molecule, far too high. The methods' agreement is therefore also counted without it."}], "members": [{"member": "Sn", "r²SCAN+rVV10": -0.83, "CCSD(T) on a cluster": -0.75, "HSE06-D3(BJ)": -0.79, "rev-vdW-DF2": -0.79, "RPBE": -0.44, "ωB97M-V on a cluster": -0.78}, {"member": "Zr", "note": "Its own record lists a doubt.", "r²SCAN+rVV10": -0.85, "HSE06-D3(BJ)": -0.7, "rev-vdW-DF2": -0.78, "RPBE": -0.25}], "agreement": {"margin": 0.03, "all methods but CCSD(T) on a cluster and RPBE and ωB97M-V on a cluster": {"on_each_member's_sign": {"agree": 2, "disagree": 0}, "on_each_pair's_order": {"agree": 0, "disagree": 0, "too_close_to_tell": 1}}, "all methods": {"on_each_member's_sign": {"agree": 2, "disagree": 0}, "on_each_pair's_order": {"agree": 0, "disagree": 0, "too_close_to_tell": 1}}, "HSE06-D3(BJ) against r²SCAN+rVV10": {"on_each_member's_sign": {"agree": 2, "disagree": 0}, "on_each_pair's_order": {"agree": 0, "disagree": 0, "too_close_to_tell": 1}, "mean_difference": 0.095, "mean_absolute_difference_as_percent_of_the_mean_size": 11.3, "mean_absolute_difference_in_changes_between_members_as_percent_of_their_mean_size": null}, "rev-vdW-DF2 against r²SCAN+rVV10": {"on_each_member's_sign": {"agree": 2, "disagree": 0}, "on_each_pair's_order": {"agree": 0, "disagree": 0, "too_close_to_tell": 1}, "mean_difference": 0.055, "mean_absolute_difference_as_percent_of_the_mean_size": 6.5, "mean_absolute_difference_in_changes_between_members_as_percent_of_their_mean_size": null}, "RPBE against r²SCAN+rVV10": {"on_each_member's_sign": {"agree": 2, "disagree": 0}, "on_each_pair's_order": {"agree": 0, "disagree": 0, "too_close_to_tell": 1}, "mean_difference": 0.495, "mean_absolute_difference_as_percent_of_the_mean_size": 58.9, "mean_absolute_difference_in_changes_between_members_as_percent_of_their_mean_size": null}}}, {"quantity": "the reaction energy, in eV", "methods_and_checks": [{"for": ["Sn"], "about": "Plane-wave PAW DFT on slabs in VASP 6.6.1, with no zero-point terms. A learned potential proposed the structures, r²SCAN+rVV10 converged them, and any other method is a single point on those. This sort of step missed our check against measurements. Against 4 measured apparent activation energies, of silanes with silica's OH and of water with Al–CH₃, with zero-point terms added, r²SCAN+rVV10 was off by 0.27 eV on average (31% of their mean size), and too low in 2. On the same structures the error was 0.26 eV (30%) in HSE06-D3(BJ), 0.28 eV (33%) in rev-vdW-DF2, 0.48 eV (56%) in RPBE. Of 5 differences over 0.3 eV between those cases, r²SCAN+rVV10 had the right sign in 3, and was off by 0.45 eV (55%) on average. One reference was measured in supercritical CO₂, and one is our slope through two measured rates. No barrier of a metal precursor, or on a nitride, was checked. As a rough test of energies, one molecule's ligand exchanges in r²SCAN+rVV10 released this share of a whole cycle's measured heat, which includes the film's condensation: 72% for Al₂O₃. These checks, and any counts of repeated searches, are from calculations in our DFT code, another code. On our DFT code's structures for 81 cases, VASP's barriers and energies differed from that code's by a mean 0.016 eV in r²SCAN+rVV10 (1.4% of their mean size), by 0.009 eV or less in HSE06-D3(BJ) and RPBE (under 1%), and by 0.031 eV in rev-vdW-DF2 (3%). In the 38 quickest of 64 cases that were repeated whole, r²SCAN+rVV10's values differed by a median 0.013 eV (1%). But three of those searches ended with another path or site, and had values up to fourfold, or 1.5 eV, apart. RPBE has no dispersion term, so can put a state that dispersion binds, as it does a large adsorbed molecule, far too high. The methods' agreement is therefore also counted without it. A value “on a cluster” is a hybrid's on the slab, corrected to the named method on a cluster that is cut from it, and so isn't independent of that hybrid's."}, {"for": ["Zr"], "about": "Plane-wave PAW DFT on slabs in VASP 6.6.1, with no zero-point terms. A learned potential proposed the structures, r²SCAN+rVV10 converged them, and any other method is a single point on those. This sort of step missed our check against measurements. Against 4 measured apparent activation energies, of silanes with silica's OH and of water with Al–CH₃, with zero-point terms added, r²SCAN+rVV10 was off by 0.27 eV on average (31% of their mean size), and too low in 2. On the same structures the error was 0.26 eV (30%) in HSE06-D3(BJ), 0.28 eV (33%) in rev-vdW-DF2, 0.48 eV (56%) in RPBE. Of 5 differences over 0.3 eV between those cases, r²SCAN+rVV10 had the right sign in 3, and was off by 0.45 eV (55%) on average. One reference was measured in supercritical CO₂, and one is our slope through two measured rates. No barrier of a metal precursor, or on a nitride, was checked. As a rough test of energies, one molecule's ligand exchanges in r²SCAN+rVV10 released this share of a whole cycle's measured heat, which includes the film's condensation: 72% for Al₂O₃. These checks, and any counts of repeated searches, are from calculations in our DFT code, another code. On our DFT code's structures for 81 cases, VASP's barriers and energies differed from that code's by a mean 0.016 eV in r²SCAN+rVV10 (1.4% of their mean size), by 0.009 eV or less in HSE06-D3(BJ) and RPBE (under 1%), and by 0.031 eV in rev-vdW-DF2 (3%). In the 38 quickest of 64 cases that were repeated whole, r²SCAN+rVV10's values differed by a median 0.013 eV (1%). But three of those searches ended with another path or site, and had values up to fourfold, or 1.5 eV, apart. RPBE has no dispersion term, so can put a state that dispersion binds, as it does a large adsorbed molecule, far too high. The methods' agreement is therefore also counted without it."}], "members": [{"member": "Sn", "r²SCAN+rVV10": -0.19, "CCSD(T) on a cluster": -0.14, "HSE06-D3(BJ)": -0.17, "rev-vdW-DF2": -0.15, "RPBE": -0.61, "ωB97M-V on a cluster": -0.19}, {"member": "Zr", "note": "Its own record lists a doubt.", "r²SCAN+rVV10": -0.67, "HSE06-D3(BJ)": -0.65, "rev-vdW-DF2": -0.63, "RPBE": -1.02}], "agreement": {"margin": 0.03, "all methods but CCSD(T) on a cluster and RPBE and ωB97M-V on a cluster": {"on_each_member's_sign": {"agree": 2, "disagree": 0}, "on_each_pair's_order": {"agree": 1, "disagree": 0}}, "all methods": {"on_each_member's_sign": {"agree": 2, "disagree": 0}, "on_each_pair's_order": {"agree": 1, "disagree": 0}}, "HSE06-D3(BJ) against r²SCAN+rVV10": {"on_each_member's_sign": {"agree": 2, "disagree": 0}, "on_each_pair's_order": {"agree": 1, "disagree": 0}, "mean_difference": 0.02, "mean_absolute_difference_as_percent_of_the_mean_size": 4.7, "mean_absolute_difference_in_changes_between_members_as_percent_of_their_mean_size": 0.0}, "rev-vdW-DF2 against r²SCAN+rVV10": {"on_each_member's_sign": {"agree": 2, "disagree": 0}, "on_each_pair's_order": {"agree": 1, "disagree": 0}, "mean_difference": 0.04, "mean_absolute_difference_as_percent_of_the_mean_size": 9.3, "mean_absolute_difference_in_changes_between_members_as_percent_of_their_mean_size": 0.0}, "RPBE against r²SCAN+rVV10": {"on_each_member's_sign": {"agree": 2, "disagree": 0}, "on_each_pair's_order": {"agree": 1, "disagree": 0}, "mean_difference": -0.385, "mean_absolute_difference_as_percent_of_the_mean_size": 89.5, "mean_absolute_difference_in_changes_between_members_as_percent_of_their_mean_size": 14.6}}}]}